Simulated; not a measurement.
{"formula": "Cu14ZnGa", "space_group": "Amm2", "property": "electric field gradients and quadrupole couplings", "method": {"name": "r²SCAN", "program": "dft", "known_error": "In our tests on 74 crystals, 83 quadrupole couplings of various elements lay typically 10% from the measured ones, and within 25% four times in five, though small ones can be far off."}, "caution": "Some of these results are doubtful; see the notes after them.", "structure": {"cell": {"a": 8.329, "b": 5.155, "c": 8.758}, "sites": [["Cu", "2a", 0, 0, 0], ["Cu", "2a", 0, 0, 0.4997], ["Cu", "4c", 0.2473, 0, 0.1692], ["Cu", "4c", 0.2465, 0, 0.6693], ["Cu", "4d", 0, 0.2498, 0.2501], ["Cu", "4e", 0.5, 0.2498, 0.5908], ["Cu", "8f", 0.2466, 0.2496, 0.9204], ["Zn", "2b", 0.5, 0, 0.8412], ["Ga", "2b", 0.5, 0, 0.3411]], "relaxed_in": "r²SCAN", "starting_structure": "a calculated one from the Alexandria database"}, "values": {"sites": null}, "ground_state": {"method": "r²SCAN", "program": "dft", "energy_above_hull_meV_per_atom": 20, "magnetic_order": "none"}, "notes_on_the_results": {"notes": ["The gradients are for atoms at rest. Vzz is the tensor's principal value of largest size, in 10²¹ V/m², and η its asymmetry. C_Q is the size of eQVzz/h, for ⁶³Cu, which has spin 3/2 and Q = −220 mb (Stone, IAEA, INDC(NDS)-0833, 2021). A site's number counts its element's sites in the structure's order. None is given as a value, since a gradient at Cu didn't settle.", "The gradient at Cu1 didn't settle, since its Vzz of about −0.29 changes by 0.27 on a coarser mesh of k-points.", "The gradient at Cu2 didn't settle, since its Vzz of about −0.17 changes by 0.22 on a coarser mesh of k-points.", "The gradient at Cu3 didn't settle, since its Vzz of about +0.76 changes by 0.27 on a coarser mesh of k-points.", "The gradient at Cu4 didn't settle, since its Vzz of about +0.42 changes by 0.25 on a coarser mesh of k-points.", "The gradient at Cu5 didn't settle, since its Vzz of about +0.13 changes by 0.22 on a coarser mesh of k-points.", "At Cu6, Vzz = +2.10 at 20° to its shortest bond (to Ga) and η = 0.45, so ⁶³Cu has C_Q = 11.2 MHz and its NQR line at 5.78 MHz. A coarser mesh of k-points changes it by 7%.", "The gradient at Cu7 didn't settle, since its Vzz of about +1.08 changes by 0.31 on a coarser mesh of k-points.", "By Löwdin's projections, Cu6's d orbitals hold 9.78 electrons, and dxy + dx²−y² − (dxz + dyz)/2 − dz² is +0.03, with z along the axis of Vzz. These counts move charge from anions to cations, so they compare only between sites with like neighbours, and to about 0.03 electron. A positive imbalance makes Vzz more positive, but uneven p orbitals, which aren't counted, often outweigh it.", "Vzz at other sites: Zn +1.40, Ga +1.06 (with η = 0.87, so of unsure sign).", "At another element's site that isn't called unsure, a coarser mesh of k-points may change the gradient by up to a quarter, or by 0.04 × 10²¹ V/m² where it is small."]}, "run_times": {"this_property": ["r²SCAN single point with electric field gradients, 2 runs (16 atoms): 53 s (500 k-points) and 70 s (1,080 k-points) on 16 vCPUs (Intel Xeon).", "r²SCAN single point (16 atoms, 1,200 k-points): 2.3 min on 16 vCPUs (Intel Xeon).", "Together these used 70 vCPU-minutes."]}}